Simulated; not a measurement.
{"formula": "Cs2VTe2Se", "space_group": "C2/m", "property": "refractive index and optical absorption", "method": {"name": "r²SCAN+rVV10 by independent particles, moved to HSE06's gap, without excitons, local fields, phonons or spin–orbit coupling", "program": "dft", "known_error": "We have no test on magnets, and in our tests on 54 other crystals with direct gaps over 1.2 eV, it missed the refractive index measured below the gap by 3% on average."}, "notes": ["HSE06 can open a false gap in a magnetic chalcogenide, pnictide or intermetallic compound of V, Cr, Fe, Co or Ni that is really a metal, or make a real gap far too wide: in one of our tests three times the measured one.", "The onsets share the error of HSE06's gap. In our tests on 44 magnetic insulators of 3d metals, HSE06 missed the measured gap, mostly an edge of absorption, by 0.7 eV on average, and was usually too wide.", "The remaining notes are on the crystal's structure and ground state.", "Without a U, the gap in r²SCAN+rVV10 of a compound with moments on an open d shell can be several times too narrow.", "r²SCAN+rVV10 can choose the wrong magnetic order, or give one to a crystal that really has none."], "caution": "Some of these results are doubtful; see the notes after them.", "structure": {"cell": {"a": 14.881, "b": 7.696, "c": 10.799, "beta": 126.4}, "sites": [["Cs", "4i", 0.0844, 0, 0.3458], ["Cs", "4i", 0.2773, 0, 0.1732], ["V", "4i", 0.4037, 0, 0.846], ["Te", "4i", 0.2083, 0, 0.7688], ["Te", "4i", 0.4047, 0, 0.6156], ["Se", "4g", 0, 0.2536, 0]], "relaxed_in": "r²SCAN+rVV10", "starting_structure": "a calculated one from the Open Quantum Materials Database"}, "values": {"refractive_index_at_long_wavelengths": 2.28, "electronic_permittivity": 5.19, "refractive_index_at_589_nm": 2.71, "refractive_index_at_589_nm_by_polarisation": {"along b": 2.18, "at 13° from a": 2.77, "at 49° from c": 3.11}, "birefringence_at_long_wavelengths": 0.364, "birefringence_at_589_nm": 0.925, "abbe_number": null, "onset_of_direct_absorption_at_1_per_μm_eV": 1.89, "onset_above_band_gap_eV": 0.13, "onset_of_direct_absorption_at_10_per_μm_eV": 2.33, "direct_absorption_at_589_nm_per_μm": 0.12, "efficiency_of_an_ideal_solar_cell_0.5_μm_thick_by_direct_absorption_percent": 18.7}, "ground_state": {"method": "r²SCAN+rVV10", "program": "dft", "energy_above_hull_meV_per_atom": 37, "magnetic_order": "antiferromagnetic"}, "notes_on_the_results": {"notes": ["Every transition is moved up by 0.94 eV, which makes the least direct gap 1.76 eV, as in HSE06. That is also its band gap.", "The transition across r²SCAN+rVV10's least direct gap is forbidden or nearly so: its Kane energy 2|p|²/m is under 0.01 eV. The first transition at that point whose mean Kane energy is 1 eV or more lies 1.95 eV higher.", "Some polarisation reaches 1 per μm at 1.87 eV, and at 2.29 eV all of them do, a spread of 0.42 eV.", "Up to 9 eV, the mean ε₂, smoothed, has 5 peaks, of which the lowest in energy and the most prominent are 3.5 at 2.5 eV, 6.3 at 3.7 eV, 3.7 at 5.1 eV and 4.4 at 7.7 eV.", "Light of 589 nm lies above the direct gap, so the index there is the real part of a complex one, which we haven't tested and which can change fast with the wavelength. The mean index rises by 0.1593 from 656 to 486 nm, for an Abbe number of 10.8, which doesn't count, since the crystal absorbs at or near those wavelengths.", "Sunlight (AM1.5G) offers 20.9 mA/cm² above the band gap of 1.76 eV, of which a film 500 nm thick on a mirror, with no reflection at its front, absorbs 14.0. With only the radiative loss of a perfect absorber with that gap, a film's efficiency would be 18.7%. That is as uncertain as the absorption near the edge.", "The shift exceeds the gap that it corrects, so the strength of the absorption near the edge is uncertain. Where that absorption is strong, the index is uncertain too, even at long wavelengths. In a magnet one shift for all transitions is crude, and those within an ion's own shell, which colour many such crystals, are missing. If p, d or f levels of Te form a band edge, spin–orbit coupling mixes them, which can brighten a weak or forbidden transition, though not one that parity forbids, and can shrink the spread between polarisations."]}, "run_times": {"this_property": ["HSE06 single point with band energies (24 atoms, 6 k-points, bands at 1 k-point, spin-polarised): 18 min on 32 vCPUs (AMD EPYC).", "r²SCAN+rVV10 single point with independent-particle optics, 2 runs (24 atoms, 54 k-points, spin-polarised): 4.2 min (1 k-point for the optics, 63 empty bands) and 3.5 h (185 empty bands) on 16 vCPUs (AMD EPYC).", "Together these used 67 vCPU-hours."]}}